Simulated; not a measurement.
{"series": "dissociative adsorption, as the cover of the other sites changes (reaction: Ge₂H₆(g) → Ge₂H₅* + H*; crystal: Si; face: (001)-2×1 with rebonded SB steps; at two neighbouring rebonded atoms at a step's foot (bare Si and bare Si))", "what_changes": "the cover of the other sites", "about": "These values are gathered from the members' own records, and the series may have further members that aren't given here. A pair of members is compared in the methods that have both. The methods disagree on it if two put it in opposite orders, each by more than any stated margin, and it's otherwise too close to tell if one is within that margin. Signs are counted likewise. A percentage is null where the mean size is within the margin. Agreement between methods doesn't show that they're right.", "quantities": [{"quantity": "the barrier from the lowest earlier minimum on the surface to the saddle, in eV", "methods_and_checks": ["Plane-wave PAW DFT on slabs in the DFT code, with no zero-point terms. A learned potential proposed the structures, r²SCAN+rVV10 converged them, and any other method is a single point on those. This sort of step missed our check against measurements. Against 3 measured activation energies of hydrides' and HCl's sticking on Si(001) and Ge(001), with zero-point terms added and the lowest of our mechanisms for each, r²SCAN+rVV10 was off by 0.33 eV on average (98% of their mean size), and too low in each. On the same structures the error was 0.26 eV (77%) in HSE06-D3(BJ), 0.21 eV (62%) in rev-vdW-DF2, 0.19 eV (57%) in RPBE. An apparent activation energy of sticking is only a rough measure of the saddle's energy from the gas. RPBE has no dispersion term, so can put a state that dispersion binds, as it does a large adsorbed molecule, far too high. The methods' agreement is therefore also counted without it."], "members": [{"member": "H", "note": "Its own record lists a doubt. Its saddle is very loose, or another motion's.", "r²SCAN+rVV10": 0.05, "HSE06-D3(BJ)": 0.08, "rev-vdW-DF2": 0.04, "RPBE": -0.08}, {"member": "none", "note": "Its own record lists a doubt.", "r²SCAN+rVV10": 0.18, "HSE06-D3(BJ)": 0.26, "rev-vdW-DF2": 0.15, "RPBE": 0.31}], "agreement": {"margin": 0.03, "all methods but RPBE": {"on_each_member's_sign": {"agree": 2, "disagree": 0}, "on_each_pair's_order": {"agree": 1, "disagree": 0}}, "all methods": {"on_each_member's_sign": {"agree": 1, "disagree": 1}, "on_each_pair's_order": {"agree": 1, "disagree": 0}}, "HSE06-D3(BJ) against r²SCAN+rVV10": {"on_each_member's_sign": {"agree": 2, "disagree": 0}, "on_each_pair's_order": {"agree": 1, "disagree": 0}, "mean_difference": 0.055, "mean_absolute_difference_as_percent_of_the_mean_size": 47.8, "mean_absolute_difference_in_changes_between_members_as_percent_of_their_mean_size": 38.5}, "rev-vdW-DF2 against r²SCAN+rVV10": {"on_each_member's_sign": {"agree": 2, "disagree": 0}, "on_each_pair's_order": {"agree": 1, "disagree": 0}, "mean_difference": -0.02, "mean_absolute_difference_as_percent_of_the_mean_size": 17.4, "mean_absolute_difference_in_changes_between_members_as_percent_of_their_mean_size": 15.4}, "RPBE against r²SCAN+rVV10": {"on_each_member's_sign": {"agree": 1, "disagree": 1}, "on_each_pair's_order": {"agree": 1, "disagree": 0}, "mean_difference": 0.0, "mean_absolute_difference_as_percent_of_the_mean_size": 113.0, "mean_absolute_difference_in_changes_between_members_as_percent_of_their_mean_size": 200.0}}}, {"quantity": "the largest rise on the whole way from the reactants to the products, any desorption included, in eV", "methods_and_checks": ["Plane-wave PAW DFT on slabs in the DFT code, with no zero-point terms. A learned potential proposed the structures, r²SCAN+rVV10 converged them, and any other method is a single point on those. This sort of step missed our check against measurements. Against 3 measured activation energies of hydrides' and HCl's sticking on Si(001) and Ge(001), with zero-point terms added and the lowest of our mechanisms for each, r²SCAN+rVV10 was off by 0.33 eV on average (98% of their mean size), and too low in each. On the same structures the error was 0.26 eV (77%) in HSE06-D3(BJ), 0.21 eV (62%) in rev-vdW-DF2, 0.19 eV (57%) in RPBE. An apparent activation energy of sticking is only a rough measure of the saddle's energy from the gas. RPBE has no dispersion term, so can put a state that dispersion binds, as it does a large adsorbed molecule, far too high. The methods' agreement is therefore also counted without it."], "members": [{"member": "H", "note": "Its own record lists a doubt. Its saddle is very loose, or another motion's.", "r²SCAN+rVV10": 0.05, "HSE06-D3(BJ)": 0.08, "rev-vdW-DF2": 0.04, "RPBE": 0.07}, {"member": "none", "note": "Its own record lists a doubt.", "r²SCAN+rVV10": 0.18, "HSE06-D3(BJ)": 0.26, "rev-vdW-DF2": 0.15, "RPBE": 0.31}], "agreement": {"margin": 0.03, "all methods but RPBE": {"on_each_member's_sign": {"agree": 2, "disagree": 0}, "on_each_pair's_order": {"agree": 1, "disagree": 0}}, "all methods": {"on_each_member's_sign": {"agree": 2, "disagree": 0}, "on_each_pair's_order": {"agree": 1, "disagree": 0}}, "HSE06-D3(BJ) against r²SCAN+rVV10": {"on_each_member's_sign": {"agree": 2, "disagree": 0}, "on_each_pair's_order": {"agree": 1, "disagree": 0}, "mean_difference": 0.055, "mean_absolute_difference_as_percent_of_the_mean_size": 47.8, "mean_absolute_difference_in_changes_between_members_as_percent_of_their_mean_size": 38.5}, "rev-vdW-DF2 against r²SCAN+rVV10": {"on_each_member's_sign": {"agree": 2, "disagree": 0}, "on_each_pair's_order": {"agree": 1, "disagree": 0}, "mean_difference": -0.02, "mean_absolute_difference_as_percent_of_the_mean_size": 17.4, "mean_absolute_difference_in_changes_between_members_as_percent_of_their_mean_size": 15.4}, "RPBE against r²SCAN+rVV10": {"on_each_member's_sign": {"agree": 2, "disagree": 0}, "on_each_pair's_order": {"agree": 1, "disagree": 0}, "mean_difference": 0.075, "mean_absolute_difference_as_percent_of_the_mean_size": 65.2, "mean_absolute_difference_in_changes_between_members_as_percent_of_their_mean_size": 84.6}}}, {"quantity": "the saddle's energy from the gas, in eV", "methods_and_checks": ["Plane-wave PAW DFT on slabs in the DFT code, with no zero-point terms. A learned potential proposed the structures, r²SCAN+rVV10 converged them, and any other method is a single point on those. This sort of step missed our check against measurements. Against 3 measured activation energies of hydrides' and HCl's sticking on Si(001) and Ge(001), with zero-point terms added and the lowest of our mechanisms for each, r²SCAN+rVV10 was off by 0.33 eV on average (98% of their mean size), and too low in each. On the same structures the error was 0.26 eV (77%) in HSE06-D3(BJ), 0.21 eV (62%) in rev-vdW-DF2, 0.19 eV (57%) in RPBE. An apparent activation energy of sticking is only a rough measure of the saddle's energy from the gas. RPBE has no dispersion term, so can put a state that dispersion binds, as it does a large adsorbed molecule, far too high. The methods' agreement is therefore also counted without it."], "members": [{"member": "H", "note": "Its own record lists a doubt. Its saddle is very loose, or another motion's.", "r²SCAN+rVV10": -0.38, "HSE06-D3(BJ)": -0.54, "rev-vdW-DF2": -0.6, "RPBE": 0.0}, {"member": "none", "note": "Its own record lists a doubt.", "r²SCAN+rVV10": -0.62, "HSE06-D3(BJ)": -0.77, "rev-vdW-DF2": -0.61, "RPBE": 0.26}], "agreement": {"margin": 0.03, "all methods but RPBE": {"on_each_member's_sign": {"agree": 2, "disagree": 0}, "on_each_pair's_order": {"agree": 0, "disagree": 0, "too_close_to_tell": 1}}, "all methods": {"on_each_member's_sign": {"agree": 0, "disagree": 1, "too_close_to_tell": 1}, "on_each_pair's_order": {"agree": 0, "disagree": 1}}, "HSE06-D3(BJ) against r²SCAN+rVV10": {"on_each_member's_sign": {"agree": 2, "disagree": 0}, "on_each_pair's_order": {"agree": 1, "disagree": 0}, "mean_difference": -0.155, "mean_absolute_difference_as_percent_of_the_mean_size": 31.0, "mean_absolute_difference_in_changes_between_members_as_percent_of_their_mean_size": 4.2}, "rev-vdW-DF2 against r²SCAN+rVV10": {"on_each_member's_sign": {"agree": 2, "disagree": 0}, "on_each_pair's_order": {"agree": 0, "disagree": 0, "too_close_to_tell": 1}, "mean_difference": -0.105, "mean_absolute_difference_as_percent_of_the_mean_size": 23.0, "mean_absolute_difference_in_changes_between_members_as_percent_of_their_mean_size": 95.8}, "RPBE against r²SCAN+rVV10": {"on_each_member's_sign": {"agree": 0, "disagree": 1, "too_close_to_tell": 1}, "on_each_pair's_order": {"agree": 0, "disagree": 1}, "mean_difference": 0.63, "mean_absolute_difference_as_percent_of_the_mean_size": 126.0, "mean_absolute_difference_in_changes_between_members_as_percent_of_their_mean_size": 208.3}}}, {"quantity": "the adsorption energy, in eV", "methods_and_checks": ["Plane-wave PAW DFT on slabs in the DFT code, with no zero-point terms. A learned potential proposed the structures, r²SCAN+rVV10 converged them, and any other method is a single point on those. This sort of step missed our check against measurements. Against 3 measured activation energies of hydrides' and HCl's sticking on Si(001) and Ge(001), with zero-point terms added and the lowest of our mechanisms for each, r²SCAN+rVV10 was off by 0.33 eV on average (98% of their mean size), and too low in each. On the same structures the error was 0.26 eV (77%) in HSE06-D3(BJ), 0.21 eV (62%) in rev-vdW-DF2, 0.19 eV (57%) in RPBE. An apparent activation energy of sticking is only a rough measure of the saddle's energy from the gas. RPBE has no dispersion term, so can put a state that dispersion binds, as it does a large adsorbed molecule, far too high. The methods' agreement is therefore also counted without it."], "members": [{"member": "H", "note": "Its own record lists a doubt.", "r²SCAN+rVV10": -0.42, "HSE06-D3(BJ)": -0.63, "rev-vdW-DF2": -0.64, "RPBE": 0.07}, {"member": "none", "note": "Its own record lists a doubt.", "r²SCAN+rVV10": -0.8, "HSE06-D3(BJ)": -1.04, "rev-vdW-DF2": -0.76, "RPBE": -0.05}], "agreement": {"margin": 0.03, "all methods but RPBE": {"on_each_member's_sign": {"agree": 2, "disagree": 0}, "on_each_pair's_order": {"agree": 1, "disagree": 0}}, "all methods": {"on_each_member's_sign": {"agree": 1, "disagree": 1}, "on_each_pair's_order": {"agree": 1, "disagree": 0}}, "HSE06-D3(BJ) against r²SCAN+rVV10": {"on_each_member's_sign": {"agree": 2, "disagree": 0}, "on_each_pair's_order": {"agree": 1, "disagree": 0}, "mean_difference": -0.225, "mean_absolute_difference_as_percent_of_the_mean_size": 36.9, "mean_absolute_difference_in_changes_between_members_as_percent_of_their_mean_size": 7.9}, "rev-vdW-DF2 against r²SCAN+rVV10": {"on_each_member's_sign": {"agree": 2, "disagree": 0}, "on_each_pair's_order": {"agree": 1, "disagree": 0}, "mean_difference": -0.09, "mean_absolute_difference_as_percent_of_the_mean_size": 21.3, "mean_absolute_difference_in_changes_between_members_as_percent_of_their_mean_size": 68.4}, "RPBE against r²SCAN+rVV10": {"on_each_member's_sign": {"agree": 1, "disagree": 1}, "on_each_pair's_order": {"agree": 1, "disagree": 0}, "mean_difference": 0.62, "mean_absolute_difference_as_percent_of_the_mean_size": 101.6, "mean_absolute_difference_in_changes_between_members_as_percent_of_their_mean_size": 68.4}}}, {"quantity": "the reaction energy, in eV", "methods_and_checks": ["Plane-wave PAW DFT on slabs in the DFT code, with no zero-point terms. A learned potential proposed the structures, r²SCAN+rVV10 converged them, and any other method is a single point on those. This sort of step missed our check against measurements. Against 3 measured activation energies of hydrides' and HCl's sticking on Si(001) and Ge(001), with zero-point terms added and the lowest of our mechanisms for each, r²SCAN+rVV10 was off by 0.33 eV on average (98% of their mean size), and too low in each. On the same structures the error was 0.26 eV (77%) in HSE06-D3(BJ), 0.21 eV (62%) in rev-vdW-DF2, 0.19 eV (57%) in RPBE. An apparent activation energy of sticking is only a rough measure of the saddle's energy from the gas. RPBE has no dispersion term, so can put a state that dispersion binds, as it does a large adsorbed molecule, far too high. The methods' agreement is therefore also counted without it."], "members": [{"member": "H", "note": "Its own record lists a doubt.", "r²SCAN+rVV10": -2.78, "HSE06-D3(BJ)": -2.99, "rev-vdW-DF2": -2.76, "RPBE": -2.07}, {"member": "none", "note": "Its own record lists a doubt.", "r²SCAN+rVV10": -3.07, "HSE06-D3(BJ)": -3.28, "rev-vdW-DF2": -2.8, "RPBE": -2.13}], "agreement": {"margin": 0.03, "all methods but RPBE": {"on_each_member's_sign": {"agree": 2, "disagree": 0}, "on_each_pair's_order": {"agree": 1, "disagree": 0}}, "all methods": {"on_each_member's_sign": {"agree": 2, "disagree": 0}, "on_each_pair's_order": {"agree": 1, "disagree": 0}}, "HSE06-D3(BJ) against r²SCAN+rVV10": {"on_each_member's_sign": {"agree": 2, "disagree": 0}, "on_each_pair's_order": {"agree": 1, "disagree": 0}, "mean_difference": -0.21, "mean_absolute_difference_as_percent_of_the_mean_size": 7.2, "mean_absolute_difference_in_changes_between_members_as_percent_of_their_mean_size": 0.0}, "rev-vdW-DF2 against r²SCAN+rVV10": {"on_each_member's_sign": {"agree": 2, "disagree": 0}, "on_each_pair's_order": {"agree": 1, "disagree": 0}, "mean_difference": 0.145, "mean_absolute_difference_as_percent_of_the_mean_size": 5.0, "mean_absolute_difference_in_changes_between_members_as_percent_of_their_mean_size": 86.2}, "RPBE against r²SCAN+rVV10": {"on_each_member's_sign": {"agree": 2, "disagree": 0}, "on_each_pair's_order": {"agree": 1, "disagree": 0}, "mean_difference": 0.825, "mean_absolute_difference_as_percent_of_the_mean_size": 28.2, "mean_absolute_difference_in_changes_between_members_as_percent_of_their_mean_size": 79.3}}}]}